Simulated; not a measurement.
{"formula": "NbPdGa2", "space_group": "P4/mmm", "property": "plasma frequency and Fermi velocity", "method": {"name": "r²SCAN", "program": "The DFT code and BoltzTraP2 26.3.1", "known_error": "In our tests on 28 metals, its plasma frequencies missed the measured ones by 13% in the median and were mostly too high, most of all in the magnets Fe and FeSn, at 1.7 and 2.6 times the measured."}, "notes": ["BoltzTraP2 interpolated the bands from 312 irreducible k-points. The sums over the Fermi surface are at 300 K, without spin–orbit coupling. The plasma frequency is Drude's, unscreened. All electrons are taken to have one mean free path λ, which isn't calculated. Correlations that make electrons heavier are left out."], "values": {"plasma_frequency_eV": 5.12, "rms_fermi_velocity_1e5_m_per_s": 6.04, "resistivity_times_mean_free_path_1e-16_ohm_m2": 12.4, "lowest_plasma_frequency_eV": 5.08, "highest_plasma_frequency_eV": 5.14, "resistivity_times_mean_free_path_along_best_axis_1e-16_ohm_m2": 12.3, "resistivity_times_mean_free_path_along_worst_axis_1e-16_ohm_m2": 12.6}, "structure": {"cell": {"a": 2.927, "c": 7.181}, "sites": [["Nb", "1a", 0, 0, 0], ["Pd", "1b", 0, 0, 0.5], ["Ga", "2h", 0.5, 0.5, 0.2709]], "relaxed_in": "r²SCAN", "starting_structure": "a calculated one from the Alexandria database"}, "ground_state": {"method": "r²SCAN", "program": "dft", "energy_above_hull_meV_per_atom": 90, "magnetic_order": "none"}, "notes_on_the_results": {"notes": ["The plasma frequency is 5.14 eV in the ab plane and 5.08 along c, with a root mean square of 5.12. On their own k-mesh, these sums have 0.42 states per eV and atom at the Fermi level.", "The resistivity times λ is 12.3 × 10⁻¹⁶ Ω m² in the ab plane and 12.6 along c, with a harmonic mean of 12.4."]}, "run_times": {"this_property": ["r²SCAN single point with band energies, 3 runs (4 atoms, 726 k-points): from 7 s (bands at 126 k-points) to 14 s (bands at 320 k-points) on 4 vCPUs (Intel Xeon), summing to 30 s.", "BoltzTraP2, band interpolation and Boltzmann transport, 2 runs (4 atoms, 4 bands): 11 s (126 irreducible k-points) and 13 s (312 irreducible k-points) on 4 vCPUs (AMD EPYC).", "Together these used 3.6 vCPU-minutes."]}}